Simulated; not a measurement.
{"formula": "Ti4Mo3Ir", "space_group": "Pmmm", "property": "electric field gradients and quadrupole couplings", "method": {"name": "r²SCAN", "program": "dft", "known_error": "These runs use's own PAW data, which differ from the ground state's."}, "notes": ["The gradients are for atoms at rest. Vzz is the tensor's principal value of largest size. A coupling is the size of eQVzz/h, for the isotope's tabulated quadrupole moment Q (Stone, IAEA, INDC(NDS)-0833, 2021). A site's number counts its element's sites in the structure's order.", "Spin–orbit coupling is left out, which can move the gradients at and beside Ir. In our tests it moved some heavy elements' by next to nothing, and Bi's in Bi₂Se₃ by over half."], "caution": "Some of these results are doubtful; see the notes after them.", "structure": {"cell": {"a": 3.09, "b": 4.474, "c": 8.907}, "sites": [["Ti", "1a", 0, 0, 0], ["Ti", "1c", 0, 0, 0.5], ["Ti", "2r", 0, 0.5, 0.2536], ["Mo", "1f", 0.5, 0.5, 0], ["Mo", "2s", 0.5, 0, 0.2509], ["Ir", "1h", 0.5, 0.5, 0.5]], "relaxed_in": "r²SCAN", "starting_structure": "a calculated one from the Alexandria database"}, "values": {"sites": {"Ti1": {"Vzz_1e21_V_per_m2": -0.56, "asymmetry": 0.28, "isotope": "49Ti", "quadrupole_coupling_size_MHz": 3.35, "highest_NQR_line_MHz": 0.711}, "Ti2": {"Vzz_1e21_V_per_m2": null}, "Ti3": {"Vzz_1e21_V_per_m2": 0.63, "asymmetry": 0.05, "isotope": "49Ti", "quadrupole_coupling_size_MHz": 3.75, "highest_NQR_line_MHz": 0.803}, "Mo1": {"Vzz_1e21_V_per_m2": 3.82, "asymmetry": 0.36, "isotope": "95Mo", "quadrupole_coupling_size_MHz": 2.03, "highest_NQR_line_MHz": 0.595}, "Mo2": {"Vzz_1e21_V_per_m2": -1.41, "asymmetry": 0.3, "isotope": "95Mo", "quadrupole_coupling_size_MHz": 0.752, "highest_NQR_line_MHz": 0.222}, "Ir": {"Vzz_1e21_V_per_m2": 18.3, "asymmetry": 0.28, "Vzz_axis": "along a", "isotope": "191Ir", "quadrupole_coupling_size_MHz": 361, "highest_NQR_line_MHz": 183}}}, "ground_state": {"method": "r²SCAN", "program": "dft", "energy_above_hull_meV_per_atom": 72, "magnetic_order": "none"}, "notes_on_the_results": {"notes": ["In 10²¹ V/m², Vzz comes out as −0.15 (asymmetry 0.29) at Ti2. That isn't given as a value, since it changes much with the k-points.", "By Löwdin's projections in the DFT code, Ir's d orbitals hold 7.97 electrons, and dxy + dx²−y² − (dxz + dyz)/2 − dz² is +0.05, with z along the axis of Vzz. These counts move charge from anions to cations, so they compare only between sites with like neighbours, and to about 0.03 electron. A positive imbalance makes Vzz more positive, but uneven p orbitals, which aren't counted, often outweigh it.", "The gradient at Ir is less sure than the known error says.", "At Ti1, Ti3, Mo1 and Mo2, a coarser mesh of k-points may change the gradient by up to a quarter, or by 0.04 × 10²¹ V/m² where it is small."]}, "run_times": {"this_property": ["r²SCAN single point with electric field gradients (8 atoms, 3,276 k-points): 72 s on 4 vCPUs (Intel Xeon).", "r²SCAN single point with electric field gradients on a coarser k-mesh as a check (8 atoms, 1,400 k-points): 76 s on 4 vCPUs (Intel Xeon).", "r²SCAN single point (8 atoms, 704 k-points): 37 s on 4 vCPUs (Intel Xeon).", "Together these used 12 vCPU-minutes."]}}